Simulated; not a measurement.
{"formula": "TlH2PO4", "space_group": "P-1", "property": "spin–orbit splittings at the band edges", "method": {"name": "r²SCAN with spin–orbit coupling", "program": "dft", "known_error": "In our tests on 11 semiconductors with no atom heavier than tellurium, r²SCAN's split-off energies were typically 5% under the measured ones (in Carrier and Wei, arXiv:cond-mat/0403409), while its gaps are usually too narrow, and its spin splittings have had only one test against measurement (Sakano et al., arXiv:1205.3005)."}, "notes": ["The bands, and so the gap, were made self-consistent with spin–orbit coupling, with no atom moved.", "The crystal has an inversion, which with time reversal keeps every level twofold, so no band's spins are split.", "Coordinates of k are in the reciprocal axes of the conventional cell.", "The remaining notes are on the crystal's structure and ground state.", "The gap in r²SCAN is typically 20 to 30% too narrow, by our tests.", "With spin–orbit coupling a gap in r²SCAN is usually too narrow, so it needn't be nearer the real one than the gap without."], "caution": "The crystal's structure or ground state is in some doubt; see the notes after the results.", "structure": {"cell": {"a": 6.57, "b": 8.997, "c": 14.893, "alpha": 72.64, "beta": 88.34, "gamma": 90.14}, "sites": [["Tl", "2i", 0.2191, 0.4447, 0.1186], ["Tl", "2i", 0.2761, 0.424, 0.6258], ["Tl", "2i", 0.2156, 0.9326, 0.6304], ["Tl", "2i", 0.2775, 0.9389, 0.138], ["H", "2i", 0.0261, 0.7333, 0.4935], ["H", "2i", 0.0201, 0.7735, 0.9906], ["H", "2i", 0.2359, 0.128, 0.8205], ["H", "2i", 0.2396, 0.5575, 0.3169], ["H", "2i", 0.2517, 0.5841, 0.811], ["H", "2i", 0.256, 0.1089, 0.3131], ["H", "2i", 0.4727, 0.7375, 0.9891], ["H", "2i", 0.479, 0.7742, 0.4911], ["P", "2i", 0.2596, 0.803, 0.3761], ["P", "2i", 0.2537, 0.8258, 0.8737], ["P", "2i", 0.2652, 0.3011, 0.3767], ["P", "2i", 0.2698, 0.3285, 0.8783], ["O", "2i", 0.1199, 0.3568, 0.9505], ["O", "2i", 0.1121, 0.8618, 0.9517], ["O", "2i", 0.1187, 0.6861, 0.4525], ["O", "2i", 0.1092, 0.203, 0.4462], ["O", "2i", 0.1436, 0.7318, 0.8204], ["O", "2i", 0.1665, 0.4577, 0.3165], ["O", "2i", 0.1657, 0.2295, 0.8207], ["O", "2i", 0.1488, 0.9491, 0.3235], ["O", "2i", 0.3209, 0.489, 0.8012], ["O", "2i", 0.3459, 0.7118, 0.313], ["O", "2i", 0.3369, 0.9815, 0.8126], ["O", "2i", 0.3235, 0.2145, 0.3018], ["O", "2i", 0.4312, 0.7204, 0.9269], ["O", "2i", 0.4567, 0.3399, 0.4202], ["O", "2i", 0.4349, 0.8555, 0.4306], ["O", "2i", 0.4662, 0.2514, 0.9179]], "relaxed_in": "r²SCAN", "starting_structure": "a measured one from the Crystallography Open Database"}, "values": {"r²SCAN_gap_without_the_coupling_eV": 4.56, "r²SCAN_gap_with_the_coupling_eV": 4.32, "valence_top_at": "near k = (−0.02, 0.12, 0.47)", "conduction_bottom_at": "zone-boundary point k = (0, 0, 0.5)", "valence_spin_splitting_meV": 0, "valence_spin_splitting_coefficient_α_eV_Å": 0, "conduction_spin_splitting_meV": 0, "conduction_spin_splitting_coefficient_α_eV_Å": 0}, "ground_state": {"method": "r²SCAN", "program": "dft", "energy_above_hull_meV_per_atom": 0, "magnetic_order": "none"}, "notes_on_the_results": {"notes": ["Without the coupling, neither edge is a threefold level that lies clear of the other bands, so no split-off energy is given.", "The remaining notes are on the crystal's structure and ground state.", "The ground state's band edges weren't searched for again with spin–orbit coupling, so its gap with that may be too wide."]}, "run_times": {"this_property": ["r²SCAN+SOC single point with band energies (64 atoms, 18 k-points, with a search for the band edges over many further k-points): 60 s on 16 vCPUs (Intel Xeon)."]}}